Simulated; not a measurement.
{"formula": "Ag2CdGeS4", "space_group": "Pmn2_1", "property": "point defect", "of": {"defect": "Pm on Cd's site"}, "method": {"name": "r²SCAN supercell at one k-point, searched from several starting structures in PBEsol, corrected for its size, and set against HSE06's band edges, with the 4f electrons of Pm held in the core, as many as Pm³⁺ has", "program": "VASP 6.6.1, with our DFT code for the band edges and the permittivity, and pydefect 0.10.1 for the correction", "known_error": "This sort of defect wasn't checked systematically, but donors' levels deeper than 0.1 eV were 0.4 eV from measured ones on average, and anion vacancies' 0.6 eV; any level at which the 4f shell of Pm gains or loses an electron is missing, and so is any charge that needs one; formation energies were 0.5 eV off for Schottky and Frenkel pairs, nearly all in halides, and a like calculation of neutral oxygen vacancies was 0.8 eV off."}, "notes": ["Charges from +1 to −1 were calculated, in a supercell of 48 atoms whose images lie 9.7 Å apart. There, at one mean-value k-point, away from Γ, VASP relaxed ten defect structures with PBEsol, and then, with r²SCAN, the best at each charge that the defect held. A relaxation stops, often at its first step in the second functional, once it is predicted to gain under 4 meV more in the first or 8 meV in the second, and that gain is counted. One that runs out of steps may have up to 50 meV left. The size correction (after Kumagai and Oba) uses a static permittivity of 8.6 to 9.6 by axis.", "The 4f electrons of Pm are held in the core, so any band edge, level or trapping that they would bring is left out.", "A DX centre isn't ruled out, since the search has missed that deep state of charge −1 in other such donors. Only the nearest neighbours are listed, so longer bonds may be left out.", "The remaining notes are on the crystal's structure and ground state.", "r²SCAN puts Cu's and Ag's filled d levels too high, so such a compound's gap is typically 0.6 to 1.1 eV too narrow, and can close."], "caution": "Some of these results are doubtful; see the notes after them.", "structure": {"cell": {"a": 7.79, "b": 7.096, "c": 6.656}, "sites": [["Ag", "4b", 0.242, 0.1725, 0], ["Cd", "2a", 0, 0.3583, 0.4812], ["Ge", "2a", 0, 0.6734, 0.9847], ["S", "2a", 0, 0.3809, 0.8657], ["S", "2a", 0, 0.68, 0.319], ["S", "4b", 0.2317, 0.8308, 0.8778]], "relaxed_in": "r²SCAN", "starting_structure": "a calculated one from the Materials Project"}, "values": {"host_band_gap_eV": 1.76, "stable_charges": [1, 0], "further_charges_may_be_stable": true, "transition_levels": [{"charges": "+1/0", "above_valence_band_eV": 1.73, "below_conduction_band_eV": 0.03, "kind": "shallow donor"}], "formation_energy_with_fermi_level_at_valence_band_top_eV": {"+1": -0.04, "0": 1.69, "-1": 3.75}, "formation_energy_with_fermi_level_in_mid_gap_eV": 0.84, "growth_for_these_energies": {"favours_the_defect": "most", "chemical_potentials_from_elements_at_0_K_eV": {"Pm": -5.3, "Cd": -1.22}, "in_equilibrium_with": ["elemental Ag", "solid GeS₂ from the Materials Project", "solid Ag₂GeS₃ from the Materials Project", "solid Pm₃AgGeS₇ (structure by analogy)"]}}, "ground_state": {"method": "r²SCAN", "program": "our DFT code", "energy_above_hull_meV_per_atom": 0, "magnetic_order": "none"}, "notes_on_the_results": {"notes": ["Aligned by the mean electrostatic potential, HSE06's valence-band top lies 0.47 eV below r²SCAN's, and its conduction-band bottom 0.22 eV above r²SCAN's, whose gap is 1.07 eV with the supercell's settings. Unless it is said below, a deep level stays put while those edges move, so its depth changes by that edge's shift.", "The level (+1/0) is shallow: no deeper state of its electron was found by a search that began in PBEsol, and a hydrogen-like model with a calculated band mass of 0.18 free-electron masses binds it by roughly 0.029 eV. No negative state was found to be stable in the gap (though the crossing (+1/−1) lies only 0.14 eV inside the conduction band).", "At a charge of +1, it has 5 S at 2.71 to 3.22 Å, where Cd had 4 S at 2.52 to 2.58 Å, and lies 0.6 Å off the site.", "At a charge of −1 it or the atoms near it can rearrange, but the best such structure that was found misses being stable by 0.30 eV where it comes nearest: it has 5 S at 2.63 to 3.12 Å, where Cd had 4 S at 2.52 to 2.58 Å, and lies 0.9 Å off the site, and one S atom has moved 0.8 Å towards the defect's site.", "With the Fermi level less than 0.04 eV above the valence-band top its energy is below zero, so it would form until it had pushed the Fermi level back.", "Another form of this crystal is 3 meV per atom lower, so this one may be unstable to a distortion that this supercell can't hold."]}, "run_times": {"this_property": ["Our DFT code, r²SCAN single point (16 atoms, 36 k-points): 12 s on 4 vCPUs (AMD EPYC).", "Our DFT code, HSE06 single point (16 atoms, 54 k-points): 1.9 min on 16 vCPUs (AMD EPYC).", "Our DFT code, r²SCAN single point with band energies (16 atoms, 54 k-points, bands at 4 k-points): 22 s on 4 vCPUs (AMD EPYC).", "Our DFT code, r²SCAN DFPT Γ-point phonons, permittivity and Born charges with their ground state (16 atoms, 72 k-points, 294-point k-mesh for the density and further k-points of its own for the field's response): 6.5 min on 16 vCPUs (Intel Xeon).", "pydefect, finite-size charge corrections, 15 runs: 2 to 3 s each on 4 vCPUs, summing to 31 s.", "Its runs, timed or not, include those on the perfect crystal, and any on an element, but not those behind its hull of competing phases."]}}